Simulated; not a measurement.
{"formula": "Ba2GaSbS5", "space_group": "Pnma", "property": "large polarons", "method": {"name": "r²SCAN+rVV10, by Fröhlich's model and Feynman's solution of it, from the band masses, the Born charges and the vibrations at Γ, with the response to a field in r²SCAN", "program": "dft", "known_error": "In our tests on six simple semiconductors and halides, the electrons' coupling lay within 20% of the value that follows from measurements in five (listed by Devreese, arXiv:cond-mat/0004497) and was half of it in CuCl (whose measured phonon we took from memory), and holes, edges of d or f bands and compounds of Pb, Bi or Po weren't tested."}, "notes": ["Spin–orbit coupling is left out. Where an edge is made of the levels of Sb, other than s levels, it can change that carrier's mass severalfold, and the other values change with the mass.", "Masses are in electron masses, at the polar phonons' energy from each band edge, and α is the Fröhlich coupling. The model leaves out short-range forces, which can trap a carrier whatever its α.", "Here k is in the reciprocal vectors of the cell that is given.", "The remaining notes are on the crystal's structure and ground state.", "The gap in r²SCAN+rVV10 is typically 20 to 30% too narrow, by our tests."], "structure": {"cell": {"a": 12.157, "b": 8.868, "c": 8.952}, "sites": [["Ba", "8d", 0.177, 0.0069, 0.1202], ["Ga", "4c", 0.4055, 0.25, 0.3286], ["Sb", "4c", 0.4772, 0.25, 0.9734], ["S", "4c", 0.008, 0.25, 0.967], ["S", "4c", 0.2254, 0.25, 0.3826], ["S", "4c", 0.2888, 0.25, 0.8808], ["S", "8d", 0.0543, 0.5509, 0.6727]], "relaxed_in": "r²SCAN+rVV10", "starting_structure": "a calculated one from the Materials Project"}, "values": {"electron_frohlich_coupling": 1.71, "electron_polaron_binding_meV": 51, "electron_polaron_mass_m_e": 0.81, "hole_frohlich_coupling": null, "hole_polaron_binding_meV": null, "hole_polaron_mass_m_e": null, "mean_longitudinal_polar_phonon_meV": 29}, "ground_state": {"method": "r²SCAN+rVV10", "program": "dft", "energy_above_hull_meV_per_atom": 0, "magnetic_order": "none"}, "notes_on_the_results": {"notes": ["ε∞ is 5.62 and ε₀ is 12.0, and 1/ε∞ − 1/ε₀, as a mean over directions, is 0.0943. The longitudinal polar modes that screen most lie between 15 and 48 meV. One mean stands for them only roughly.", "Electrons, at a point near k = (0.48, 0.45, 0): the conductivity mass is 0.58, and α uses ⟨√m⟩² = 0.67, over 2 bands. Summed over the polar modes, α is 1.71, and with a mean phonon of 29 meV the length √(ħ/2mω) is 13.9 Å. The polaron is bound by 51.4 meV, and its mass is 0.81. The bands' mixing, which is left out, would make the polaron heavier.", "Holes, at a point near k = (0.37, 0.47, 0): the conductivity mass is 1.8, and α uses ⟨√m⟩² = 3.0, over 3 bands. Summed over the polar modes, α is 3.57, and with a mean phonon of 30 meV the length √(ħ/2mω) is 6.6 Å. The polaron is bound by 111 meV, and its mass is 8.7. With the band's anisotropy, the coupling adds to the polaron's mass, to first order, as α = 6.57 would in a round band. The bands' mixing, which is left out, would make the polaron heavier. By direction and band, the masses run from about 0.47 to 44 or more, so one mass stands for them only roughly. The polaron's mass is unsure, since at so strong a coupling it rises steeply with any error in α, and the carrier may trap itself. The conductivity mass and the polaron's mass are unsure, since they depend on how the band is interpolated and averaged between the calculated directions. None of these numbers for the holes counts as a value, since in some directions their band turns back short of the energy at which its mass is fitted, so that the fitted masses jump from one direction to the next, and since in r²SCAN+rVV10 another valley at the zone-boundary point k = (0, 0.5, 0.5), or a flat stretch of the band, lies within 0.05 eV of their edge, and the model leaves that out.", "Each band within 0.12 eV of an edge is calculated out to 0.4 Å⁻¹ from it, and interpolated smoothly between the calculated directions. The conductivity mass is from the carriers' mean squared speed in those bands, by Boltzmann's weights. Their kT is set to two fifths of the phonons' energy, so that a parabolic band's current would be carried at that energy.", "For the coupling and the range of masses, a band is taken as a parabola in each direction, which understates α and the polaron's mass where it flattens further out. Where it doesn't reach the phonons' energy, the parabola is fitted where it comes nearest to that, and is rough. In the coupling, a split-off band counts by its Boltzmann factor at 300 K, or is left out if it's over 0.04 eV away and flat in some direction. A polaron's mass is the conductivity mass times the factor that Feynman's whole solution gives for the ellipsoid that best fits its band."]}, "run_times": {"this_property": ["r²SCAN+rVV10 finite-difference Γ-point phonons with their ground state (36 atoms, 3×3×3 k-mesh): 8.5 min on 16 vCPUs (AMD EPYC).", "r²SCAN DFPT permittivity and Born charges with their ground state (36 atoms, 3×3×3 k-mesh, further k-points of its own for the field's response): 91 s on 16 vCPUs (AMD EPYC).", "r²SCAN+rVV10 single point with band energies, 7 runs (36 atoms, 18 k-points): from 12 s (bands at 1 k-point) to 81 s (bands at 197 k-points) on 16 vCPUs (AMD EPYC), summing to 3.9 min.", "Together these used 3.7 vCPU-hours."]}}